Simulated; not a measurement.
{"property": "binding energies and charge levels of a defect pair", "host": "silicon", "formula": "Si", "space_group": "Fd-3m", "defect": "Au on a site of Si next to an interstitial Si", "symbol": "Au_Si–Si_i", "method": "The defects' values and the gaps are calculated by DFT, and not measured. The main ones are the hybrid HSE06's, with r²SCAN's beside them where those were obtained. The program is the DFT code, a plane-wave PAW code, at 420 eV, with one mean-value k-point in each supercell. In every functional the cell is held at r²SCAN's lattice, and the host's sites and the distances between them are r²SCAN's. At each charge r²SCAN relaxed many starts in the small cell (sites, bonds made or broken, spins and random moves), and the best of those in the main cell. HSE06 then relaxed the best few at the charges that might be stable, with further starts where a carrier might settle on one atom. In the main cell the lowest states' energies add r²SCAN's change from that k-point to a 2×2×2 mesh. Charged cells have Kumagai and Oba's correction (Phys. Rev. B 89, 195205), by our own code, with the static permittivity. Band edges are the perfect crystal's in the same functional, a hybrid's from a coarse mesh plus r²SCAN's change to a fine one, and they aren't shifted to the measured gap. As a check of the size, r²SCAN's lowest structures were relaxed again in the large cell. There is no spin–orbit coupling, dispersion term or vibrational energy. Each run's spin is collinear and fixed. Open shells with no net spin were tried only on dangling bonds in a covalent crystal, or where some moments had turned over by themselves. Holes on separate anions were mostly tried only with parallel spins, so their net spin is undecided.", "known_error": "Against 60 measured levels of pairs, most of them in Si and none a deep one in an oxide, this method's HSE06 missed by 0.09 eV on average and by at most 0.42, so close levels or spins may be in the wrong order, and 14 of the 60 came out metastable or at or beyond a band's edge. Against 18 measured binding energies HSE06 missed by 0.21 eV on average and by at most 0.74, nearly always binding too strongly. Other functionals' values weren't checked against measurements. Levels in wide-gap oxides and nitrides are probably less sure, since they move with the share of exact exchange. The large cell moved about 95% of r²SCAN's levels and bindings by 0.09 eV or less, though it tends to move a layered host's further. Searching 61 defects again, with three times the random moves, found a lower state in HSE06 for 5 of them, by 0.2 to 0.5 eV, and at 7 of 183 stable charges.", "definitions": "The two parts are nearest neighbours of their kinds of site, and an interstitial lies beside its partner or on an atom beside it. A binding energy is the separate parts' energy less the pair's, so it's positive where they attract. At a fixed charge the parts share it in the cheapest way that their counted states allow, which may leave a hole (h⁺) or an electron (e⁻) to the crystal. At a given Fermi level each has its own stable charge, and electrons come and go at that level. A neutral defect is the lowest of its neutral state and its charged ones with their carriers given to the crystal, at the band's edge or self-trapped. Each charge has the lowest sites, shape and spin that were found for it, so a level may join states on unlike sites. Levels are thermodynamic. Stable charges, structures and unlabelled values are HSE06's. A level at or just beyond an edge is of a localised state, and may lie inside the real gap, above all where HSE06's is too narrow. Another functional's values are for the same charges, from its own valence band, and may lie outside its own gap. They're left out where no such state was obtained in it, or its lowest isn't counted. A state isn't counted if a carrier has over 30% of its weight spread on the far half of the atoms, so shallow, hydrogen-like levels are missing, and such a donor or acceptor shows as charged across the gap. Nor is one in which the host breaks down at an extreme charge, by joining its anions with more holes than the parts bring or by further atoms leaving their sites, though most that have a milder charge's shape do count, as do most pairs with v_O at +2. Such states weren't searched in full. A state's energy is its cell's less the perfect cell's, with its electrons exchanged at the valence band's top and no reservoir for its atoms. Its nearest atoms are in Å from its middle. An atom's moment is the spin in its share of the cell, which can be a neighbour's dangling bond's. A small v is a vacancy.", "notes_with_values_in_HSE06_unless_they_name_another_method": ["Some of these results are doubtful; see the notes after them."], "band_gap_eV": {"HSE06": 1.14, "r2SCAN": 0.77}, "binding_energies": {"at_fixed_charge": [{"reaction": "Au_Si(-1) + Si_i(+2) → Au_Si–Si_i(+1)", "binding_eV": {"HSE06": 3.45, "r2SCAN": 3.16, "r2SCAN_in_the_large_cell": 3.14}}, {"reaction": "Au_Si(-1) + Si_i(0) → Au_Si–Si_i(-1)", "binding_eV": {"HSE06": 2.87, "r2SCAN": 2.67, "r2SCAN_in_the_large_cell": 2.66}}], "by_fermi_level_in_HSE06": [{"fermi_level": "the valence band's top", "reaction": "Au_Si(+1) + Si_i(+2) + 2 e⁻ → Au_Si–Si_i(+1)", "binding_eV": {"HSE06": 2.58}}, {"fermi_level": "mid-gap", "reaction": "Au_Si(0) + Si_i(+2) + e⁻ → Au_Si–Si_i(+1)", "binding_eV": {"HSE06": 3.34}}, {"fermi_level": "the conduction band's bottom", "reaction": "Au_Si(-1) + Si_i(-1) → Au_Si–Si_i(-1) + e⁻", "binding_eV": {"HSE06": 2.83}}], "between_neutral_defects_in_HSE06": {"binding_eV": {"HSE06": 3.13}, "with_their_carriers_in_the_crystal": []}}, "stable_charges_in_HSE06": [1, -1], "charge_transition_levels": [{"transition": "(+1/-1)", "above_valence_band_eV": {"HSE06": 0.94, "r2SCAN": 0.69, "r2SCAN_in_the_large_cell": 0.68}, "below_conduction_band_in_HSE06_eV": 0.2}], "levels_of_metastable_charges_between": [{"transition": "(+1/0)", "above_valence_band_eV": {"HSE06": 0.95, "r2SCAN": 0.66, "r2SCAN_in_the_large_cell": 0.66}, "below_conduction_band_in_HSE06_eV": 0.19}, {"transition": "(0/-1)", "above_valence_band_eV": {"HSE06": 0.93, "r2SCAN": 0.71, "r2SCAN_in_the_large_cell": 0.7}, "below_conduction_band_in_HSE06_eV": 0.21}], "parts_alone": {"Au_Si": {"stable_charges_in_HSE06": [1, 0, -1], "charge_transition_levels": [{"transition": "(+1/0)", "above_valence_band_eV": {"HSE06": 0.19, "r2SCAN": 0.08, "r2SCAN_in_the_large_cell": 0.1}, "below_conduction_band_in_HSE06_eV": 0.96}, {"transition": "(0/-1)", "above_valence_band_eV": {"HSE06": 0.68, "r2SCAN": 0.52, "r2SCAN_in_the_large_cell": 0.51}, "below_conduction_band_in_HSE06_eV": 0.46}], "levels_at_or_just_beyond_an_edge_in_HSE06": [{"transition": "(+2/+1)", "above_valence_band_eV": {"HSE06": -0.08, "r2SCAN": -0.15, "r2SCAN_in_the_large_cell": -0.1}, "below_conduction_band_in_HSE06_eV": 1.23}, {"transition": "(-1/-2)", "above_valence_band_eV": {"HSE06": 1.18, "r2SCAN": 0.94, "r2SCAN_in_the_large_cell": 0.93}, "below_conduction_band_in_HSE06_eV": -0.04}]}, "Si_i": {"stable_charges_in_HSE06": [2, 0, -1], "charge_transition_levels": [{"transition": "(+2/0)", "above_valence_band_eV": {"HSE06": 0.66, "r2SCAN": 0.44, "r2SCAN_in_the_large_cell": 0.44}, "below_conduction_band_in_HSE06_eV": 0.49}, {"transition": "(0/-1)", "above_valence_band_eV": {"HSE06": 1.1, "r2SCAN": 0.83, "r2SCAN_in_the_large_cell": 0.8}, "below_conduction_band_in_HSE06_eV": 0.04}], "levels_of_metastable_charges_between": [{"transition": "(+2/+1)", "above_valence_band_eV": {"HSE06": 0.69, "r2SCAN": 0.42, "r2SCAN_in_the_large_cell": 0.42}, "below_conduction_band_in_HSE06_eV": 0.45}, {"transition": "(+1/0)", "above_valence_band_eV": {"HSE06": 0.62, "r2SCAN": 0.46, "r2SCAN_in_the_large_cell": 0.45}, "below_conduction_band_in_HSE06_eV": 0.53}]}}, "states": [{"method": "HSE06, with r²SCAN's change to the finer mesh in its energy", "charge": 1, "stable_for_fermi_levels_eV": [0.0, 0.94], "net_spin_μB": 0, "structure": "One Au lies between the sites, with 6 Si at 2.44 to 2.46 Å.", "energy_eV": {"HSE06": -13150.127}, "of_which_Kumagai_Oba_correction_eV": 0.201, "nearest_atoms": ["Au 0.00 0.00 0.00", "Si 0.73 -0.74 2.21", "Si 2.21 0.76 0.73", "Si -2.21 -0.74 -0.73", "Si -0.73 0.75 -2.21", "Si -0.75 -2.21 0.75", "Si 0.74 2.22 -0.75"], "next_state_found": {"method": "HSE06, with r²SCAN's change to the finer mesh in its energy", "higher_by_eV": {"HSE06": 0.1}, "net_spin_μB": 0, "structure": "One Au lies between the sites, with 10 Si at 2.48 to 2.83 Å."}}, {"method": "HSE06, with r²SCAN's change to the finer mesh in its energy", "charge": 0, "stable_for_fermi_levels_eV": null, "net_spin_μB": 1, "structure": "One Au lies between the sites, with 10 Si at 2.50 to 2.79 Å. Its largest moments, in μB, are 0.13 on Au.", "energy_eV": {"HSE06": -13149.175}, "of_which_Kumagai_Oba_correction_eV": 0}, {"method": "HSE06, with r²SCAN's change to the finer mesh in its energy", "charge": -1, "stable_for_fermi_levels_eV": [0.94, 1.14], "net_spin_μB": 0, "structure": "One Si lies between the sites, with 1 Au at 2.31 Å and 9 Si at 2.51 to 3.04 Å. One Au lies 0.42 Å from a 4-fold site of Si, with 5 Si at 2.29 to 2.59 Å. Those two atoms are 2.31 Å apart.", "energy_eV": {"HSE06": -13148.24}, "of_which_Kumagai_Oba_correction_eV": -0.002, "nearest_atoms": ["Si 0.67 0.67 -0.67", "Au -0.67 -0.67 0.67", "Si -1.99 -1.99 1.99", "Si 0.98 0.98 1.81", "Si -1.81 0.98 -0.98", "Si 0.98 -1.80 -0.98", "Si 2.36 2.36 0.45", "Si 2.36 -0.45 -2.36", "Si -0.45 2.36 -2.36", "Si 0.94 3.68 -0.95", "Si 3.68 0.95 -0.95", "Si 0.94 0.95 -3.68"], "next_state_found": {"method": "HSE06, with r²SCAN's change to the finer mesh in its energy", "higher_by_eV": {"HSE06": 0.2}, "net_spin_μB": 0, "structure": "One Au lies between the sites, with 10 Si at 2.49 to 2.82 Å."}}], "search": {"charges_tried": [-5, -4, -3, -2, -1, 0, 1, 2, 3], "r2SCAN_relaxations_in_the_small_cell": 463, "r2SCAN_relaxations_in_the_main_cell": 31, "HSE06_relaxations": 9}, "host_crystal": {"lattice": "relaxed in r²SCAN", "primitive_cell_Å": ["0.0000 2.7221 -2.7221", "-2.7221 -2.7221 0.0000", "0.0000 2.7221 2.7221"], "atoms_Å": ["Si -2.0415 0.6805 -2.0416", "Si -0.6805 2.0416 2.0416"], "static_permittivity_in_r2SCAN_xx_yy_zz": [11.7, 11.7, 11.7], "supercells": {"small": {"atoms": 64, "nearest_image_Å": 10.9}, "main": {"atoms": 216, "nearest_image_Å": 16.3, "matrix": [[-3, -6, -3], [-3, 0, 3], [-3, 0, -3]], "k_point": [0.23, -0.23, -0.25]}, "large": {"atoms": 512, "nearest_image_Å": 21.8}}}, "notes_on_the_results": {"notes_with_values_in_HSE06_unless_they_name_another_method": ["Au_Si–Si_i(+1) is simply an interstitial Au, since the Si has taken the site back, so its binding is the gain from that exchange.", "Au_Si–Si_i(0) is simply an interstitial Au, since the Si has taken the site back, so its binding is the gain from that exchange.", "Au_Si(+1) has another spin within 0.1 eV, so its spin is undecided.", "Au_Si(0) has another spin within 0.1 eV, so its spin is undecided.", "Au_Si(-1) has another spin within 0.1 eV, so its spin is undecided."]}, "run_times": ["search of many r²SCAN relaxations, four at a time, in the small cell, 15 runs (64 to 65 atoms): 309 to 1,497 s each on 16 vCPUs (AMD EPYC).", "r²SCAN relaxation, in the main cell, 32 runs: 70 to 430 s each on 8 vCPUs (AMD EPYC, Intel Xeon).", "HSE06 band edges, in the primitive cell (2 atoms): 7 s on 32 vCPUs (AMD EPYC).", "r²SCAN band edges, in the primitive cell, 2 runs (2 atoms): 6 to 14 s each on 32 vCPUs (AMD EPYC).", "HSE06 relaxation, in the main cell, 10 runs: 7 to 33 s each on one H100.", "r²SCAN single point, in the main cell on 2×2×2 k-points, 23 runs: 87 to 315 s each on 16 vCPUs (AMD EPYC).", "r²SCAN single point, in the main cell, 7 runs: 60 to 198 s each on 8 vCPUs (AMD EPYC).", "r²SCAN relaxation, in the large cell: 113 s on 32 vCPUs (AMD EPYC).", "r²SCAN relaxation, in the large cell, 3 runs: 9 to 14 s each on one H100."]}